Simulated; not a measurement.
{"material": "Er₅Si₃ on InGaAs₂(001)", "family": "metallic compounds on III–V and II–VI semiconductors", "design": {"semiconductor": "InGaAs2", "face": "(001)", "contact": "Er5Si3"}, "name": "Er₅Si₃ on InGaAs₂(001)", "semiconductor": "InGaAs2", "semiconductor_face": "(001)", "contact": "Er5Si3", "contact_structure": "Mn₅Si₃ type", "contact_space_group": "P6_3/mcm", "spin": "none, so any magnetic order is left out", "terminating_element": null, "segregated_element": null, "method": "Periodic cells of alternating semiconductor and contact, each with two interfaces and its own orientation of the contact, which takes the strain. The learned potential PET-MAD chose each cell's endings and arrangement. Our DFT code then relaxed all but the semiconductor's middle in r²SCAN (PAW, 480 eV). A barrier joins r²SCAN's Fermi level to the bulk's HSE06 band edges through the electrostatic potential in that middle, with spin–orbit coupling in the valence edge. It and the interface energy are means of the cell's two interfaces. The interface energy is against the bulk semiconductor and the strained contact, whose strain energy is the learned potential's, at the chemical potentials given, which are in the middle of any range that is left free, and against the pure element for any added atoms. That with no reservoir has each cell at the potentials that favour it least, of those that the two crystals allow with the difference between the two mixed elements held as given. A relaxation has settled once its forces are under 0.12 eV/Å and the next step promises under 0.03 eV, or once they are under 0.35 eV/Å and two steps have gained under 0.03 eV.", "check_against_measurements": {"summary": "This method failed its comparison with measurements on such contacts. Against 47 published barriers of cleanly laid contacts on III–V crystals, nearly all pure metals and two on an antimony-covered face, it was 0.30 eV off (root mean square), and 0.19 eV too low on average. The difference between two contacts on one crystal was 0.22 eV off, which is worse than the 0.17 eV of predicting none, though the difference between two semiconductors under one metal did beat that. These compounds, the ordered alloys and interface energies are unchecked. So these values are this method's, and aren't known to be a real contact's.", "properties": {}}, "known_limit": "Where our DFT code holds a lanthanide's 4f shell in the core, it uses pslibrary's PAW files with an added f projector. That projector was set by agreement with VASP, so a repeat in VASP isn't wholly independent.", "notes": ["arsenic's chemical potential is against its layers as r²SCAN relaxed them, which lie much further apart than in grey arsenic", "the 4f electrons of Er are held in the core, as for a trivalent atom", "every interface is clean and at 0 K; the search lets the outer 3 to 4 Å of each crystal mix, which for a reactive metal can take up most or all of the contact, as that may be only 11 Å thick", "the search is short and can miss the lowest arrangement, and the barriers have no image lowering or band bending", "the k-mesh is shifted to leave out the zone's centre, so states at a band's very edge aren't sampled; a negative barrier means that the Fermi level lies in the band, and its size is rough", "VASP supplied the band edges' small steps from the k-mesh to the true extrema, and the spin–orbit shift", "the learned potential was given Y in place of Er", "the two mixed elements' chemical potentials differ as the energies of formation of InAs and GaAs do, or as nearly as the contact allows", "InGaAs₂ is an ordered crystal, which stands for the alloy with equal parts"], "caution": "Some of these results are doubtful; see the notes after them.", "electron_barrier_eV": -0.17, "hole_barrier_eV": 0.69, "hse06_band_gap_eV": 0.52, "interface_energy_J_per_m2": -0.87, "interface_energy_with_no_reservoir_J_per_m2": -0.16, "values_are": "means over the cells", "cells_without_a_result": 0, "barrier_standard_error_eV": 0.22, "barrier_standard_error_is": "from the difference between a cell's two interfaces", "chemical_potentials_against_the_elements_eV": {"In": -0.36, "Ga": -0.49, "As": -0.36, "Er": -0.64, "Si": -1.06}, "cells": [{"contact_face": "(10-10)", "contact_strains_percent": [-0.3, -0.5], "area_angstrom2": 103.5, "formula": "As55Er36Ga24In25Si15", "electron_barrier_eV": -0.17, "hole_barrier_eV": 0.69, "interface_energy_J_per_m2": -0.87, "rough_electron_barriers_at_the_semiconductors_upper_and_lower_faces_from_the_field_in_its_middle_eV": [-0.39, 0.06], "k_mesh": [4, 2, 1], "largest_force_eV_per_angstrom": 0.044, "relaxation_settled": true, "thickest_mixed_layer_angstrom": 5.0, "contact_atoms": 51, "contact_atoms_over_3.6_angstrom_from_the_semiconductors": 17, "structure_from_the_learned_potential": {"lattice_angstrom": [[8.308, 0.0, 0.0], [0.0, 12.462, 0.0], [-3.594, -1.404, 37.572]], "species": ["As", "Si", "Si", "Er", "Si", "Er", "As", "Er", "As", "As", "Er", "In", "As", "Er", "Er", "Er", "Er", "As", "In", "As", "In", "In", "In", "Er", "As", "As", "As", "As", "As", "In", "Ga", "Ga", "Ga", "Ga", "Ga", "Ga", "As", "As", "As", "As", "As", "As", "In", "In", "In", "In", "In", "In", "As", "As", "As", "As", "As", "As", "Ga", "Ga", "Ga", "Ga", "Ga", "Ga", "As", "As", "As", "As", "As", "As", "In", "In", "In", "In", "In", "In", "As", "As", "As", "As", "As", "As", "Ga", "Ga", "Ga", "Ga", "Ga", "Ga", "As", "As", "As", "As", "As", "As", "In", "In", "In", "In", "In", "In", "As", "As", "As", "As", "As", "As", "Ga", "Ga", "Ga", "Ga", "Ga", "Ga", "As", "Er", "Er", "As", "In", "As", "As", "As", "Er", "Er", "Er", "Er", "Er", "As", "As", "Er", "Er", "Si", "Er", "Er", "Si", "Si", "Si", "Er", "Er", "Er", "Er", "Er", "Er", "Er", "Er", "Si", "Si", "Si", "Si", "Si", "Si", "Si", "Si", "Er", "Er", "Er", "Er", "Er", "Er", "Er", "Er"], "cartesian_positions_angstrom": [[7.84, 2.171, -14.785], [5.97, 11.16, -14.349], [6.088, 5.675, -14.369], [4.756, 8.35, -14.195], [7.601, 7.613, -14.309], [0.47, 12.001, -14.103], [3.003, 3.76, -13.888], [0.534, 4.849, -14.274], [2.909, 0.658, -13.697], [2.135, 9.752, -13.686], [5.321, 1.98, -13.691], [1.703, 7.317, -12.802], [6.638, 12.11, -12.214], [4.219, 5.478, -12.041], [3.946, 11.111, -12.01], [2.064, 2.398, -11.502], [7.629, 9.42, -11.906], [5.068, 8.4, -11.359], [7.191, 4.162, -11.725], [4.834, 2.932, -10.965], [1.712, 5.582, -10.297], [6.267, 6.277, -9.938], [1.081, 11.919, -10.459], [6.116, 0.904, -9.693], [7.82, 10.375, -8.796], [0.295, 2.114, -8.956], [3.629, 12.055, -9.34], [4.002, 5.79, -8.652], [0.038, 6.291, -8.446], [5.015, 9.777, -8.948], [0.016, 0.132, -7.322], [8.333, 4.067, -7.259], [8.35, 8.416, -7.222], [4.006, 13.45, -7.253], [4.146, 3.675, -7.247], [4.192, 7.909, -7.307], [6.144, 0.072, -6.057], [6.229, 4.111, -5.94], [6.248, 8.274, -5.897], [2.074, 12.502, -5.956], [2.089, 4.131, -5.899], [2.149, 8.337, -5.949], [6.231, 10.385, -4.323], [6.231, 2.077, -4.323], [6.231, 6.231, -4.323], [2.077, 10.385, -4.323], [2.077, 2.077, -4.323], [2.077, 6.231, -4.323], [0.0, 10.385, -2.726], [8.308, 2.077, -2.726], [8.308, 6.231, -2.726], [4.154, 10.385, -2.726], [4.154, 2.077, -2.726], [4.154, 6.231, -2.726], [0.0, 0.0, -1.363], [8.308, 4.154, -1.363], [8.308, 8.308, -1.363], [4.154, 12.462, -1.363], [4.154, 4.154, -1.363], [4.154, 8.308, -1.363], [6.231, 0.0, 0.0], [6.231, 4.154, 0.0], [6.231, 8.308, 0.0], [2.077, 12.462, 0.0], [2.077, 4.154, 0.0], [2.077, 8.308, 0.0], [6.231, 10.385, 1.597], [6.231, 2.077, 1.597], [6.231, 6.231, 1.597], [2.077, 10.385, 1.597], [2.077, 2.077, 1.597], [2.077, 6.231, 1.597], [0.0, 10.385, 3.195], [8.308, 2.077, 3.195], [8.308, 6.231, 3.195], [4.154, 10.385, 3.195], [4.154, 2.077, 3.195], [4.154, 6.231, 3.195], [0.0, 0.0, 4.557], [8.308, 4.154, 4.557], [8.308, 8.308, 4.557], [4.154, 12.462, 4.557], [4.154, 4.154, 4.557], [4.154, 8.308, 4.557], [6.223, -0.008, 5.97], [6.235, 4.226, 5.924], [6.211, 8.283, 5.932], [2.094, 12.44, 5.882], [2.075, 4.13, 5.942], [2.088, 8.314, 5.96], [2.151, 2.004, 7.485], [6.176, 2.158, 7.472], [2.189, 10.435, 7.526], [2.066, 6.212, 7.523], [6.215, 10.322, 7.541], [6.209, 6.264, 7.596], [0.019, 2.087, 8.979], [0.066, 10.305, 9.053], [4.094, 6.061, 9.185], [4.162, 2.002, 9.157], [8.304, 6.317, 9.3], [4.193, 10.4, 9.351], [7.81, 12.424, 10.138], [3.629, 8.132, 10.362], [5.28, 0.11, 10.344], [1.046, 8.438, 10.414], [0.091, 4.017, 10.483], [3.823, 3.967, 10.641], [6.096, 3.967, 11.59], [7.168, 6.495, 12.062], [2.938, 10.427, 12.306], [0.61, 12.135, 12.312], [1.794, 4.108, 12.536], [4.764, 8.125, 12.755], [4.884, 0.228, 12.818], [0.539, 8.67, 12.889], [7.342, 1.882, 13.01], [6.653, 10.417, 13.145], [2.352, 1.157, 13.851], [4.608, 4.168, 13.934], [2.334, 6.93, 14.011], [7.249, 5.358, 14.756], [3.049, 11.38, 15.371], [5.465, 7.431, 15.678], [0.982, 9.662, 15.733], [8.253, 1.327, 15.771], [5.388, 0.518, 15.748], [1.329, 3.943, 15.74], [6.7, 3.19, 15.883], [6.546, 10.16, 16.062], [0.116, 6.896, 16.146], [2.323, 6.854, 17.712], [2.243, 0.663, 17.543], [4.226, 10.05, 17.66], [4.364, 3.727, 17.574], [7.463, 11.582, 18.442], [7.384, 5.327, 18.319], [7.416, 8.467, 18.508], [7.528, 2.237, 18.484], [4.95, 6.948, 18.663], [4.904, 0.678, 18.645], [1.613, 9.941, 18.787], [1.707, 3.84, 18.644], [0.719, 6.856, 20.474], [0.846, 0.675, 20.303], [5.774, 10.062, 20.443], [5.853, 3.778, 20.386], [3.326, 8.43, 20.861], [3.256, 2.244, 20.585], [3.215, 11.555, 20.671], [3.352, 5.326, 20.613], [6.35, 6.822, 21.481], [6.627, 0.714, 21.514], [0.048, 9.978, 21.657], [0.213, 3.873, 21.493]]}, "structure_relaxed_in_r2scan": {"lattice_angstrom": [[8.308, 0.0, 0.0], [0.0, 12.462, 0.0], [-3.579, -1.434, 37.301]], "species": ["As", "Si", "Si", "Er", "Si", "Er", "As", "Er", "As", "As", "Er", "In", "As", "Er", "Er", "Er", "Er", "As", "In", "As", "In", "In", "In", "Er", "As", "As", "As", "As", "As", "In", "Ga", "Ga", "Ga", "Ga", "Ga", "Ga", "As", "As", "As", "As", "As", "As", "In", "In", "In", "In", "In", "In", "As", "As", "As", "As", "As", "As", "Ga", "Ga", "Ga", "Ga", "Ga", "Ga", "As", "As", "As", "As", "As", "As", "In", "In", "In", "In", "In", "In", "As", "As", "As", "As", "As", "As", "Ga", "Ga", "Ga", "Ga", "Ga", "Ga", "As", "As", "As", "As", "As", "As", "In", "In", "In", "In", "In", "In", "As", "As", "As", "As", "As", "As", "Ga", "Ga", "Ga", "Ga", "Ga", "Ga", "As", "Er", "Er", "As", "In", "As", "As", "As", "Er", "Er", "Er", "Er", "Er", "As", "As", "Er", "Er", "Si", "Er", "Er", "Si", "Si", "Si", "Er", "Er", "Er", "Er", "Er", "Er", "Er", "Er", "Si", "Si", "Si", "Si", "Si", "Si", "Si", "Si", "Er", "Er", "Er", "Er", "Er", "Er", "Er", "Er"], "cartesian_positions_angstrom": [[7.797, 2.182, -14.749], [5.952, 11.203, -14.314], [6.07, 5.696, -14.32], [4.728, 8.377, -14.142], [7.565, 7.609, -14.265], [0.449, 12.05, -14.063], [2.959, 3.781, -13.82], [0.515, 4.88, -14.249], [2.884, 0.631, -13.646], [2.072, 9.785, -13.507], [5.256, 1.953, -13.684], [1.641, 7.314, -12.735], [6.654, 12.193, -12.152], [4.179, 5.542, -12.023], [4.008, 11.152, -12.017], [2.068, 2.409, -11.482], [7.574, 9.479, -12.016], [5.067, 8.441, -11.351], [7.205, 4.127, -11.758], [4.82, 2.997, -11.007], [1.7, 5.456, -10.264], [6.311, 6.227, -9.975], [1.063, 12.016, -10.438], [6.078, 1.001, -9.739], [7.849, 10.35, -8.835], [0.26, 2.147, -8.934], [3.675, 12.07, -9.375], [4.013, 5.834, -8.66], [0.052, 6.268, -8.425], [5.057, 9.812, -8.963], [-0.019, 0.13, -7.343], [8.324, 4.066, -7.24], [8.366, 8.418, -7.231], [4.013, 13.451, -7.264], [4.155, 3.702, -7.276], [4.218, 7.957, -7.33], [6.138, 0.056, -6.032], [6.226, 4.122, -5.917], [6.266, 8.274, -5.882], [2.065, 12.496, -5.97], [2.094, 4.133, -5.895], [2.165, 8.331, -5.94], [6.231, 10.385, -4.323], [6.231, 2.077, -4.323], [6.231, 6.231, -4.323], [2.077, 10.385, -4.323], [2.077, 2.077, -4.323], [2.077, 6.231, -4.323], [0.0, 10.385, -2.726], [8.308, 2.077, -2.726], [8.308, 6.231, -2.726], [4.154, 10.385, -2.726], [4.154, 2.077, -2.726], [4.154, 6.231, -2.726], [0.0, 0.0, -1.363], [8.308, 4.154, -1.363], [8.308, 8.308, -1.363], [4.154, 12.462, -1.363], [4.154, 4.154, -1.363], [4.154, 8.308, -1.363], [6.231, 0.0, 0.0], [6.231, 4.154, 0.0], [6.231, 8.308, 0.0], [2.077, 12.462, 0.0], [2.077, 4.154, 0.0], [2.077, 8.308, 0.0], [6.231, 10.385, 1.597], [6.231, 2.077, 1.597], [6.231, 6.231, 1.597], [2.077, 10.385, 1.597], [2.077, 2.077, 1.597], [2.077, 6.231, 1.597], [0.0, 10.385, 3.195], [8.308, 2.077, 3.195], [8.308, 6.231, 3.195], [4.154, 10.385, 3.195], [4.154, 2.077, 3.195], [4.154, 6.231, 3.195], [0.0, 0.0, 4.557], [8.308, 4.154, 4.557], [8.308, 8.308, 4.557], [4.154, 12.462, 4.557], [4.154, 4.154, 4.557], [4.154, 8.308, 4.557], [6.226, -0.006, 5.976], [6.239, 4.238, 5.928], [6.216, 8.275, 5.926], [2.093, 12.451, 5.894], [2.076, 4.138, 5.943], [2.09, 8.324, 5.972], [2.148, 2.019, 7.514], [6.196, 2.17, 7.489], [2.197, 10.449, 7.562], [2.078, 6.213, 7.552], [6.217, 10.304, 7.549], [6.226, 6.274, 7.632], [0.025, 2.119, 9.011], [0.063, 10.298, 9.066], [4.11, 6.08, 9.212], [4.176, 2.043, 9.164], [8.32, 6.328, 9.341], [4.215, 10.417, 9.345], [7.793, 12.434, 10.142], [3.655, 8.169, 10.409], [5.277, 0.134, 10.346], [1.084, 8.444, 10.442], [0.104, 4.036, 10.561], [3.86, 3.993, 10.699], [6.133, 3.994, 11.664], [7.106, 6.557, 12.081], [2.941, 10.46, 12.469], [0.606, 12.146, 12.305], [1.824, 4.092, 12.551], [4.791, 8.208, 12.777], [4.855, 0.253, 12.814], [0.534, 8.658, 12.908], [7.325, 1.85, 13.041], [6.688, 10.459, 13.213], [2.3, 1.177, 13.851], [4.568, 4.048, 13.963], [2.366, 6.924, 14.005], [7.207, 5.361, 14.724], [2.998, 11.405, 15.319], [5.44, 7.413, 15.648], [1.004, 9.627, 15.748], [8.22, 1.269, 15.744], [5.362, 0.516, 15.711], [1.266, 3.963, 15.667], [6.694, 3.131, 15.845], [6.55, 10.133, 16.048], [0.102, 6.883, 16.096], [2.329, 6.87, 17.593], [2.254, 0.682, 17.479], [4.192, 10.036, 17.541], [4.312, 3.726, 17.48], [7.484, 11.571, 18.363], [7.36, 5.314, 18.234], [7.347, 8.456, 18.388], [7.498, 2.233, 18.394], [4.936, 6.925, 18.588], [4.892, 0.63, 18.556], [1.582, 9.846, 18.704], [1.674, 3.826, 18.526], [0.712, 6.895, 20.32], [0.836, 0.673, 20.202], [5.758, 10.064, 20.308], [5.826, 3.768, 20.212], [3.378, 8.396, 20.747], [3.27, 2.237, 20.42], [3.169, 11.515, 20.521], [3.328, 5.313, 20.403], [6.348, 6.843, 21.348], [6.629, 0.703, 21.373], [0.058, 9.94, 21.466], [0.191, 3.867, 21.337]]}}], "notes_on_the_results": {"notes": ["in cell 1 the two interfaces together are rich in the semiconductor's anions, as the search could choose among a face's endings and add atoms; a real contact with fewer to draw on could have another barrier", "at electron barriers under 0.17 eV the Fermi level is inside r²SCAN's own conduction band, whose electrons may hold the barrier up", "in its cell the two crystals have mixed, so the interface isn't abrupt: the barrier there is that of the mixed layer found, and not of the contact's own crystal and face, and the interface energy includes the heat of that reaction, as far as this thin cell and short search let it go", "the search could add or remove atoms at the chemical potentials given, as if from a reservoir, and the interface energy includes what that gained; had the two crystals been their only source, with pure elements left over or the alloy's proportions shifted, the same cells would give −0.16 J/m², or less if those elements reacted in turn", "along (001) this ordered alloy is a stack of pure planes, and the search tried only three of each face's four endings, so which parent compound's layer meets the contact, and a surplus of up to a plane, may come from that limit or from only a slight preference", "the calculated gap is 0.2 to 0.4 eV narrower than the measured one"]}, "run_times": ["structure search with the learned potential PET-MAD (155 atoms): 554 s on 16 vCPUs (Intel Xeon).", "r²SCAN relaxation in our DFT code (155 atoms): 264 s on 16 vCPUs (AMD EPYC).", "r²SCAN single point in our DFT code (155 atoms): 442 s on 60 vCPUs (AMD EPYC)."]}